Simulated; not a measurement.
{"formula": "Sr2LaGaO5", "space_group": "Fmmm", "property": "point defect", "of": {"defect": "Sr on La's site"}, "method": {"name": "HSE06 supercell at one k-point, with the atoms held where r²SCAN left them after a search in PBEsol, and corrected for its size", "program": "VASP 6.6.1, with our DFT code for the band gap and the permittivities, and pydefect 0.10.1 for the correction", "known_error": "This sort of defect wasn't checked systematically, but donors' levels deeper than 0.1 eV were 0.3 eV from measured ones on average, and anion vacancies' 0.5 eV; it binds localised holes less deeply than our study in r²SCAN, by up to 2 eV in the widest gaps."}, "notes": ["Charges from +1 to −1 were calculated, in a supercell of 72 atoms whose images lie 9.7 Å apart. There, at one mean-value k-point, away from Γ, VASP relaxed ten defect structures with PBEsol, and then, with r²SCAN, the best at each charge that the defect held. A relaxation stops, often at its first step in the second functional, once it is predicted to gain under 4 meV more in the first or 8 meV in the second, and that gain is counted. One that runs out of steps may have up to 50 meV left. The size correction (after Kumagai and Oba) uses a static permittivity of 36 to 53 by axis.", "This Sr has no valence electron left to give once the defect's charge is −1, so at +1 the further holes are on the host's atoms. Only the nearest neighbours are listed, so longer bonds may be left out.", "The remaining notes are on the crystal's structure and ground state.", "The gap in r²SCAN is typically 20 to 30% too narrow, by our tests."], "caution": "Some of these results are doubtful; see the notes after them.", "values": {"host_band_gap_eV": 4.99, "stable_charges": null, "transition_levels": [{"charges": "+1/-1", "above_valence_band_eV": null, "below_conduction_band_eV": null}]}, "structure": {"cell": {"a": 9.583, "b": 9.702, "c": 11.353}, "sites": [["Sr", "8f", 0.25, 0.25, 0.25], ["Sr", "8g", 0.1734, 0, 0], ["La", "8h", 0, 0.3208, 0], ["Ga", "8i", 0, 0, 0.2486], ["O", "8e", 0.25, 0.25, 0], ["O", "16m", 0, 0.1474, 0.1463], ["O", "16n", 0.1429, 0, 0.356]], "relaxed_in": "r²SCAN", "starting_structure": "a calculated one from the Materials Project"}, "ground_state": {"method": "r²SCAN", "program": "our DFT code", "energy_above_hull_meV_per_atom": 4, "magnetic_order": "none"}, "notes_on_the_results": {"notes": ["VASP then ran HSE06 on three of the defect's structures and on the perfect cell, with the atoms held. Those are the states that were stable in r²SCAN or might become so, and the hybrid hasn't tested any other charge. The valence-band top is the perfect cell's highest level, moved by r²SCAN's step from its k-point to the true top, and the gap of 5.0 eV is HSE06's by our DFT code.", "As the Fermi level rises through the gap, the defect's charge seems to go from +1 to −1. (+1/−1) isn't settled: at a charge of 0, the study in r²SCAN, with self-interaction taken out, traps its hole, and the hybrid binds it less than that study does, and by under 0.6 eV if at all, on a structure from that study. Whatever that state's energy, the charges +1 and −1 cross 0.56 eV above the valence-band top and 4.43 eV below the conduction-band bottom, so the acceptor level is at least that deep. The charge of +1 may not be stable at all, since the state at a charge of 0 may lie lower.", "Counting from the valence-band top, the study from r²SCAN's energies, in the same gap, has (+1/0) unsettled at 0.01 eV; (0/−1) at 0.84 eV. That study's energy at a charge of 0 isn't plain r²SCAN's, whose self-interaction tends to spread a carrier. The trapped hole's energy is taken from its orbital, as calculated in the same structure without that carrier.", "At a charge of −1, it has 8 O at 2.39 to 2.85 Å, where La had 8 O at 2.36 to 2.75 Å. At a charge of +1, it has 7 O at 2.41 to 2.71 Å, where La had 8 O at 2.36 to 2.75 Å (of which 1 O is now 3.13 Å away), and lies 0.3 Å off the site, and one O atom has moved 1.2 Å off its site, and two O have formed a bond of 1.53 Å.", "At a charge of +1, HSE06 leaves a force of 0.9 eV/Å, net of any in the perfect cell, on an atom, so that state might gain up to some tenths of an eV by relaxing. With self-interaction taken out, the study in r²SCAN traps a hole 0.84 eV from the valence-band top, at a charge of 0. Methods can differ by half an eV or more on such a carrier, even on one structure.", "Much of the conduction-band bottom lies on La, whose 4f levels r²SCAN misplaces, so the defect's levels are less sure than usual.", "These further numbers aren't settled. A state at a charge of 0 isn't counted, since a carrier is bound less than in r²SCAN with its self-interaction taken out. If it is counted, then by HSE06's own states, at +1, 0 and −1, the metastable (0/−1) lies 0.50 eV above the valence-band top.", "HSE06 often makes so wide a gap too narrow, by a few tenths of an eV or, in the widest, by over 2 eV, so levels may lie further from one edge or both than is given, and one just inside the true gap may be missed."]}, "run_times": {"this_property": ["Our DFT code, r²SCAN single point (18 atoms, 32 k-points): 14 s on 4 vCPUs (Intel Xeon).", "Our DFT code, HSE06 single point with band energies (18 atoms, 3×3×3 k-mesh, bands at 2 k-points): 72 s on 16 vCPUs (Intel Xeon).", "Our DFT code, r²SCAN single point with band energies (18 atoms, 75 k-points, bands at 4 k-points): 26 s on 4 vCPUs (Intel Xeon).", "Our DFT code, r²SCAN DFPT Γ-point phonons, permittivity and Born charges with their ground state (18 atoms, 32 k-points, further k-points of its own for the field's response): 35 s on 16 vCPUs (AMD EPYC).", "pydefect, finite-size charge corrections, 21 runs: 2 to 4 s each on 4 vCPUs, summing to 49 s.", "Its runs, timed or not, include those on the perfect crystal, and the semilocal search for the defect's structures."]}}